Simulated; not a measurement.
{"formula": "Sr2LaGaO5", "space_group": "Fmmm", "property": "point defect", "of": {"defect": "Y on Sr's site", "site": ["Sr", "8g", 0.1734, 0, 0]}, "method": {"name": "r²SCAN supercell at one k-point, searched from several starting structures in PBEsol, corrected for its size, and set against HSE06's band edges", "program": "VASP 6.6.1, with our DFT code for the band edges and the permittivity, and pydefect 0.10.1 for the correction"}, "notes": ["Charges from +1 to −1 were calculated, in a supercell of 72 atoms whose images lie 9.7 Å apart. There, at one mean-value k-point, away from Γ, VASP relaxed twelve defect structures with PBEsol, and then, with r²SCAN, the best at each charge that the defect held. A relaxation stops, often at its first step in the second functional, once it is predicted to gain under 4 meV more in the first or 8 meV in the second, and that gain is counted. One that runs out of steps may have up to 50 meV left. The size correction (after Kumagai and Oba) uses a static permittivity of 36 to 53 by axis. Of two sites it is on the one that is lowest at a charge of +1, by 0.56 eV in PBEsol. Its other charges were started only there, and on another site its levels may differ.", "This Y has its usual valence at a charge of +1, so at −1 the last electrons may be trapped on the host's atoms beside it. Only the nearest neighbours are listed, so longer bonds may be left out.", "The remaining notes are on the crystal's structure and ground state.", "The gap in r²SCAN is typically 20 to 30% too narrow, by our tests."], "caution": "Some of these results are doubtful; see the notes after them.", "values": {"stable_charges": null, "transition_levels": null, "formation_energy_with_fermi_level_at_valence_band_top_eV": null, "formation_energy_with_fermi_level_in_mid_gap_eV": null}, "structure": {"cell": {"a": 9.583, "b": 9.702, "c": 11.353}, "sites": [["Sr", "8f", 0.25, 0.25, 0.25], ["Sr", "8g", 0.1734, 0, 0], ["La", "8h", 0, 0.3208, 0], ["Ga", "8i", 0, 0, 0.2486], ["O", "8e", 0.25, 0.25, 0], ["O", "16m", 0, 0.1474, 0.1463], ["O", "16n", 0.1429, 0, 0.356]], "relaxed_in": "r²SCAN", "starting_structure": "a calculated one from the Materials Project"}, "ground_state": {"method": "r²SCAN", "program": "our DFT code", "energy_above_hull_meV_per_atom": 4, "magnetic_order": "none"}, "notes_on_the_results": {"notes": ["The band edges are HSE06's, by our DFT code, 5.0 eV apart. Aligned by the mean electrostatic potential, HSE06's valence-band top lies 0.73 eV below r²SCAN's, and its conduction-band bottom 0.28 eV above r²SCAN's, whose gap is 3.98 eV with the supercell's settings. Unless it is said below, a deep level stays put while those edges move, so its depth changes by that edge's shift.", "The defect's levels aren't settled, since at a charge of −1 a run didn't finish or didn't settle.", "The study goes on without counting those runs of the defect, so none of the numbers below is settled. As the Fermi level rises through the gap, the defect's charge goes from +1 to −1. (+1/−1) lies 4.13 eV above the valence-band top and 0.86 eV below the conduction-band bottom. It takes more than one electron at once (negative U), and there the charge 0 lies 0.13 eV higher with its electron self-trapped (and its self-interaction taken out). A missing state could only deepen the donor level.", "At a charge of +1, it has 8 O at 2.25 to 2.69 Å, where Sr had 8 O at 2.40 to 2.75 Å. At a charge of −1, it has 6 O at 2.15 to 2.43 Å, where Sr had 8 O at 2.40 to 2.75 Å (of which 2 O are now 2.97 to 3.30 Å away), and lies 0.3 Å off the site, and one O atom has moved 0.8 Å off its site.", "Formation energy, not settled: 0.04 eV with the Fermi level in mid-gap (−2.45 eV at the valence-band top and 0.82 eV at the conduction-band bottom), under the conditions of growth that favour the defect most, with chemical potentials, counted from the elements at 0 K, of −4.00 eV for Y and −2.14 eV for Sr, in equilibrium with solid SrO from the Materials Project, solid SrLaGaO₄ from the Materials Project, solid SrGa₄ from the Materials Project, solid La₃GaO₆ from the Materials Project and solid SrY₂O₄ from the Materials Project. Where the energy is below zero, the defect would form until it had moved the Fermi level. These energies put the crystal 4 meV per atom above its competing phases of other formulas, which is within the functional's error, so it is taken as level with them, which narrows the chemical potentials' range or fixes them.", "At a charge of 0 the defect can capture a hole from the valence-band top, which frees 4.27 eV. Its luminescence isn't settled, since its levels aren't, so these numbers are only for information. The atoms then move, by 2.1 amu^½ Å in mass-weighted distance, and give 0.84 eV to phonons, so the emission peaks at 3.43 eV. Of that relaxation, 0.43 eV is the correction for the cell's size, mostly for the ions' polarisation beyond it. The motion and its forces are only those within the cell. By the forces that set off that motion, the phonons' mean energy is 55 meV, and so the Huang–Rhys factor is 15. That makes the band 0.51 eV wide at half its height in the cold, and 0.57 eV at 300 K. The two states' parabolas cross 3.5 eV up, which is the classical barrier to capture without light. Any error in HSE06's gap passes into these energies. This capture is at the level (+1/0), 4.27 eV above the valence-band top and 0.72 eV below the conduction-band bottom. That isn't among the levels above, since the state at a charge of 0 misses being stable by 0.13 eV where it comes nearest. In that state the electron traps itself. It is shared by two La, which close from 3.47 to 3.33 Å and hold 48% and 37% of its orbital.", "At a charge of −1 at least one starting structure didn't settle, or rearranged the whole cell, and is left out. Much of the conduction-band bottom lies on La, whose 4f levels r²SCAN misplaces, so the defect's levels are less sure than usual."], "on_the_method": {"known_error": "Twenty donors' levels were 0.15 eV from measured ones on average, but the seven deeper than 0.1 eV were 0.4 off and the worst 1.4; formation energies were 0.5 eV off for Schottky and Frenkel pairs, nearly all in halides, and a like calculation of neutral oxygen vacancies was 0.8 eV off."}}, "run_times": {"this_property": ["Our DFT code, r²SCAN single point (18 atoms, 32 k-points): 14 s on 4 vCPUs (Intel Xeon).", "Our DFT code, HSE06 single point with band energies (18 atoms, 3×3×3 k-mesh, bands at 2 k-points): 72 s on 16 vCPUs (Intel Xeon).", "Our DFT code, r²SCAN single point with band energies (18 atoms, 75 k-points, bands at 4 k-points): 26 s on 4 vCPUs (Intel Xeon).", "Our DFT code, r²SCAN DFPT Γ-point phonons, permittivity and Born charges with their ground state (18 atoms, 32 k-points, further k-points of its own for the field's response): 35 s on 16 vCPUs (AMD EPYC).", "pydefect, finite-size charge corrections, 19 runs: 2 to 6 s each on 4 vCPUs (Intel Xeon), summing to 49 s.", "Its runs, timed or not, include those on the perfect crystal, and any on an element, but not those behind its hull of competing phases."]}}